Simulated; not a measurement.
{"formula": "TlMnMoF6", "space_group": "P-31c", "property": "Bader charges", "method": {"name": "r²SCAN+U (U = 1.7 eV on Mn and 2.7 eV on Mo), with Bader's analysis of the density", "program": "our DFT code", "known_error": "In our tests on over 100 crystals, our DFT code's and VASP's mean charges of an element differed by 0.01 e in the median, and by about 0.3 e at most, in perchlorates, where our DFT code's match a calculation with all the electrons."}, "notes": ["A Bader charge is not an oxidation state: in a salt it's usually smaller, and in an alloy it also counts how the atoms share the space.", "Our own script averages the atoms' charges, and gives any maximum of the density on a bond between two like atoms of a non-metal or metalloid to those atoms.", "The values leave out spin–orbit coupling.", "The remaining notes are on the crystal's structure and ground state.", "The gap in r²SCAN+U may be too narrow, but a U on Mo or W can also open a gap in a crystal that is really a metal.", "r²SCAN+U can choose the wrong magnetic order, or give one to a crystal that really has none."], "caution": "The crystal's structure or ground state is in some doubt; see the notes after the results.", "structure": {"cell": {"a": 5.669, "c": 11.716}, "sites": [["Tl", "2b", 0, 0, 0], ["Mn", "2c", "1/3", "2/3", 0.25], ["Mo", "2d", "2/3", "1/3", 0.25], ["F", "12i", 0.0078, 0.3735, 0.6566]], "relaxed_in": "r²SCAN+U (U = 1.7 eV on Mn and 2.7 eV on Mo)", "starting_structure": "a calculated one from the Alexandria database"}, "values": {"mean_charges_e": {"Tl": 0.93, "Mn": 1.65, "Mo": 2.15, "F": -0.79}, "mean_basin_volumes_Å3": {"Tl": 32.2, "Mn": 10.4, "Mo": 13.3, "F": 16.4}}, "ground_state": {"method": "r²SCAN+U", "program": "our DFT code", "energy_above_hull_meV_per_atom": 30, "magnetic_order": "ferromagnetic", "kind_of_order_is_decided_in_this_method": false}, "notes_on_the_results": {"notes": ["The basins leave out 5% of the cell, where the density is under 0.001 electrons per bohr³.", "The remaining notes are on the crystal's structure and ground state.", "The magnetic order is undecided, since the lowest states are too close to rank with confidence.", "The gap depends on the order: in r²SCAN+U and on the same k-points, another state, with opposed spins and no net moment, has a gap that is 0.22 eV wider."]}, "run_times": {"this_property": ["Our DFT code, r²SCAN+U single point with Bader charges (18 atoms, 150 k-points, spin-polarised): 39 s on 16 vCPUs (Intel Xeon)."]}}